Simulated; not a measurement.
{"formula": "Ag2PoS3", "space_group": "Cc", "property": "Bader charges", "method": {"name": "r²SCAN, with Bader's analysis of the density", "program": "our DFT code", "known_error": "In our tests on over 100 crystals, our DFT code's and VASP's mean charges of an element differed by 0.01 e in the median, and by about 0.3 e at most, in perchlorates, where our DFT code's match a calculation with all the electrons."}, "notes": ["A Bader charge is not an oxidation state: in a salt it's usually smaller, and in an alloy it also counts how the atoms share the space.", "Our own script averages the atoms' charges, and gives any maximum of the density on a bond between two like atoms of a non-metal or metalloid to those atoms.", "The values leave out spin–orbit coupling.", "The remaining notes are on the crystal's structure and ground state.", "Nearly all the compounds of Po from which the hull is built are copies of like elements' compounds, so a missing competing phase is likelier than usual.", "The ground state's two gaps alone don't show whether spin–orbit coupling has inverted the bands.", "Without spin–orbit coupling, the gap in r²SCAN of a compound of Pb, Bi or Po can be far wider than the real one, as it is in PbTe and Bi₂Te₃.", "With spin–orbit coupling a gap in r²SCAN is usually too narrow, unless the bands are inverted, so it needn't be nearer the real one than the gap without."], "structure": {"cell": {"a": 7.054, "b": 11.594, "c": 7.913, "beta": 121.67}, "sites": [["Ag", "4a", 0, 0.0066, 0], ["Ag", "4a", 0.0132, 0.3071, 0.5202], ["Po", "4a", -0.0094, 0.3431, -0.0013], ["S", "4a", 0.4279, 0.0177, 0.1493], ["S", "4a", 0.4142, 0.3648, 0.1952], ["S", "4a", 0.4765, 0.3056, 0.7292]], "relaxed_in": "r²SCAN", "starting_structure": "a guess, made by putting other elements into another crystal's structure, with its cell estimated from like compounds, by learned potentials and a fit to DFT's volumes"}, "values": {"mean_charges_e": {"Ag": 0.46, "Po": 1.37, "S": -0.76}, "mean_basin_volumes_Å3": {"Ag": 20.7, "Po": 22.9, "S": 24.5}}, "ground_state": {"method": "r²SCAN", "program": "our DFT code", "energy_above_hull_meV_per_atom": 0, "magnetic_order": "none"}, "run_times": {"this_property": ["Our DFT code, r²SCAN single point with Bader charges (12 atoms, 160 k-points): 48 s on 4 vCPUs (Intel Xeon)."]}}